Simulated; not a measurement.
{"title": "On NiCl₂(10-14), CF₃COOH hands one CF₃COO to one Ni atom, and leaves with one of the surface's halogen atoms", "sort": "barrier of a ligand exchange", "process": "A model of a step in thermal atomic layer etching. Materials and reagents are varied systematically, so this pair needn't be a known or workable etch.", "equation": "Cl* + CF₃COOH → CF₃COO* + HCl", "notation": "A star marks what is bound to the surface. Each gas is the one written molecule, though some would condense or form dimers, as those of Al and Ga do strongly.", "surface": "NiCl₂(10-14). The reacting atom is one of the top Ni atoms, chosen for its low coordination. It starts with 5 Cl as neighbours, of which no Cl is terminal. Only paths that hand the ligand to that atom were searched.", "series": [{"series": "On chlorides, heavier halides and chlorinated surfaces, CF₃COOH hands one CF₃COO to a metal atom, and leaves with one of the surface's halogen atoms", "what_changes": "the surface", "here": "NiCl₂(10-14)"}, {"series": "On the (10-14) face of a dichloride of the CdCl₂ type, CF₃COOH hands one CF₃COO to a metal atom, and leaves with one of the surface's halogen atoms", "what_changes": "the compound", "here": "NiCl₂"}, {"series": "On NiCl₂(10-14), HL hands one L to one Ni atom, and leaves with one of the surface's halogen atoms", "what_changes": "the ligand L", "here": "CF₃COO"}], "method": {"slab": "The slab was cut from the crystal, at r²SCAN+rVV10's lattice, as a stoichiometric and nonpolar one whose ending the learned potential PET-MAD chose. Both its sides were relaxed in r²SCAN+rVV10 before its lowest atoms were held. Its ions start in high spin, all parallel. The searches for lower electronic states keep that order, and no Hubbard U is used. For this record DFT relaxed all but the 18 held atoms of the slab's 72 (Ni₂₄Cl₄₈), in a periodic cell of 12.48 by 12.48 Å at 112° (1.44 nm²) that is 27.5 Å high.", "dft": "Plane-wave PAW DFT, with a cutoff of 570 eV (around which the plane waves fade out), the Γ point alone, Gaussian smearing of 0.02 eV and a dipole correction. Each gas is one molecule in a box, at the same cutoff. Structures were converged on r²SCAN+rVV10's own forces, to 0.03 eV/Å unless a doubt says otherwise, by our optimiser, in which a learned potential only chooses the next point. Each energy is then a single point with a search for lower electronic states, magnetic ones included. The values in HSE06-D3(BJ), rev-vdW-DF2, RPBE and ωB97M-V are such single points on r²SCAN+rVV10's structures, and not those methods' own minima or saddles. RPBE has no dispersion term, so can put a state that dispersion binds, as it does a large adsorbed molecule, far too high.", "search": "Paths were searched with the potential PET-MAD (PET-MAD-S 1.6, learned from r²SCAN without spin), with D3(BJ) added. From 32 choices of reacting atoms it relaxed 221 poses with the bonds half made, tried to climb from 36 of them to saddles, and drove the bonds from 20 other starts, and found 25 paths, repeats included. The choices were of these sorts: H goes to a bridging Cl of the same Ni atom; H goes to a bridging Cl that isn't bonded to that Ni atom. 2 of the lowest paths were then tried in DFT. The record gives one that runs downhill from the gas if there is one, and otherwise the lowest, preferring those without side reactions. Each saddle has a negative curvature in DFT, and was followed down on both sides. A lower path, or another reaction altogether, may exist. Any barrier between the gas and the path's start wasn't searched for in DFT. Where a path's products lie above its saddle, it was ranked mostly by their energy in the potential. That potential was shown Mg in place of Ni, and Zn for the reacting atom. The potential also searched for deeper bound states, from about 30 starts in which the ligand had already passed. In r²SCAN+rVV10, none had a rise to the products over 0.1 eV above the path's largest.", "zero_point_terms": "They are harmonic, from the vibrations of 18 atoms at and around the reacting bonds, with all the others held.", "warnings": "The optimiser's points go through the program's interface for dynamics, which can warn of a trajectory's energy whenever the search jumps to an unrelated structure. A real change of electronic state at a given structure shows against its single point, and is then listed as a doubt."}, "known_errors": ["This sort missed our check against the temperatures at which chlorosilanes begin to exchange Cl for F on fluoride powders, which tests only an order. Over 14 cases, the path's highest point over the free reagent in r²SCAN+rVV10 put 16 of 22 like pairs (73%) in the measured order, where the mark was 75% and chance gives 50%. No other reagent or sort of surface was tested. Si(CH₃)₄, which doesn't react, lay above SiCl₄ on 5 of the 5 fluorides that have both values, where the mark was 5 of 6. No single step's measured barrier was found.", "A search with twice the effort and another seed led DFT to a highest saddle or a product over 0.1 eV lower in 8 of 28 repeated cases (by up to 1.19 eV), and to another sort of outcome in 3. On bare oxides alone, it found a lower one in 4 of 7. A finer k-mesh changed 14 cases' energies by 0.003 eV on average (0.4% of their mean size), and by at most 0.01.", "Molecules and crystals passed our check of the changes between like cases, against measured or tabulated enthalpies, which include the vibrations that these energies lack. r²SCAN+rVV10's mean errors, with their shares of the enthalpies' mean size, were 0.17 eV (5%) for 19 sublimations of halides, 0.10 eV (9%) for 13 gaseous dimers and adducts, 0.31 eV (33%) for 9 gas reactions that each exchange two to four F for Cl (half of it from InF₃ alone) and 0.33 eV (35%) for 4 reactions that form gaseous acetylacetonates. In the first two groups its values mostly lie above the enthalpies. On r²SCAN+rVV10's structures the four shares were 4, 8, 50 and 52% in HSE06-D3(BJ); 11, 10, 39 and 46% in rev-vdW-DF2; 43, 42, 41 and 53% in RPBE; 4, 5, 35 and 24% in ωB97M-V.", "Energies are electronic ones, extrapolated to no smearing, with no zero-point, thermal or entropy terms and no spin–orbit coupling. They hold for this slab and coverage, and the slab's size wasn't varied for this case."], "doubts": ["Some of these results are doubtful; see the notes after them."], "reacting_bonds": {"site_and_mechanism": "H goes to a bridging Cl of the same Ni atom", "bonds_to_form": ["O80–Ni23", "H73–Cl61"], "bonds_to_break": ["H73–O74"], "bonds_free_to_break_or_stay": ["Cl61–Ni23", "Cl61–Ni24"]}, "outcome": "One saddle was found on the path. The step's largest rise is from the path's start to the products apart.", "values": [{"quantity": "barrier", "definition": "The energy of the saddle less that of the path's start.", "eV": {"r²SCAN+rVV10": 1.0, "HSE06-D3(BJ)": 1.08, "rev-vdW-DF2": 1.04, "RPBE": 1.2, "ωB97M-V": 0.97}, "agreement": "The slab's 4 methods with dispersion span 0.11 eV, or 11% of r²SCAN+rVV10's value.", "zero_point_term_to_add_eV": {"r²SCAN+rVV10": -0.12}}, {"quantity": "saddle's energy from the gas", "definition": "The energy of the saddle less that of the reactants apart. It's negative where the saddle lies below the gas's level.", "eV": {"r²SCAN+rVV10": 0.02, "HSE06-D3(BJ)": 0.23, "rev-vdW-DF2": 0.25, "RPBE": 0.99, "ωB97M-V": 0.04}, "agreement": "The slab's 4 methods with dispersion agree on the sign, and span 0.23 eV.", "zero_point_term_to_add_eV": {"r²SCAN+rVV10": -0.09}}, {"quantity": "reverse barrier", "definition": "The energy of the saddle less that of the path's end.", "eV": {"r²SCAN+rVV10": 0.06, "HSE06-D3(BJ)": 0.06, "rev-vdW-DF2": 0.05, "RPBE": 0.08, "ωB97M-V": 0.1}, "agreement": "The slab's 4 methods with dispersion span 0.05 eV.", "zero_point_term_to_add_eV": {"r²SCAN+rVV10": -0.02}}, {"quantity": "largest rise", "definition": "Each method's own largest rise from one state to a later one, between the reactants and the products, among the states that it calculated. In r²SCAN+rVV10 it's from the path's start to the products apart.", "eV": {"r²SCAN+rVV10": 1.5, "HSE06-D3(BJ)": 1.45, "rev-vdW-DF2": 1.4, "RPBE": 1.2, "ωB97M-V": 1.43}, "agreement": "The slab's 4 methods with dispersion span 0.10 eV, or 7% of r²SCAN+rVV10's value.", "zero_point_term_to_add_eV": {"r²SCAN+rVV10": -0.17}}, {"quantity": "adsorption energy", "definition": "The energy of the path's start less that of the reactants apart. It's negative where the gas binds, before it reacts. Only places near the reacting sites were searched.", "eV": {"r²SCAN+rVV10": -0.98, "HSE06-D3(BJ)": -0.86, "rev-vdW-DF2": -0.79, "RPBE": -0.21, "ωB97M-V": -0.93}, "agreement": "The slab's 4 methods with dispersion agree on the sign, and span 0.19 eV, or 19% of r²SCAN+rVV10's value. RPBE, without dispersion, has the same sign as r²SCAN+rVV10.", "zero_point_term_to_add_eV": {"r²SCAN+rVV10": 0.03}}, {"quantity": "reaction energy", "definition": "The energy of the products apart less that of the reactants apart. It's negative where the step releases energy. The surface after was relaxed from this path's end, and may not be in its lowest form.", "eV": {"r²SCAN+rVV10": 0.52, "HSE06-D3(BJ)": 0.59, "rev-vdW-DF2": 0.61, "RPBE": 0.68, "ωB97M-V": 0.5}, "agreement": "The slab's 4 methods with dispersion agree on the sign, and span 0.11 eV, or 21% of r²SCAN+rVV10's value. RPBE, without dispersion, has the same sign as r²SCAN+rVV10.", "zero_point_term_to_add_eV": {"r²SCAN+rVV10": -0.14}}, {"quantity": "reaction energy before anything leaves", "definition": "The energy of the path's end less that of the reactants apart.", "eV": {"r²SCAN+rVV10": -0.04, "HSE06-D3(BJ)": 0.16, "rev-vdW-DF2": 0.21, "RPBE": 0.91, "ωB97M-V": -0.05}, "agreement": "The slab's 4 methods with dispersion disagree on the sign, and span 0.26 eV. RPBE, without dispersion, has the opposite sign to r²SCAN+rVV10.", "zero_point_term_to_add_eV": {"r²SCAN+rVV10": -0.07}}, {"quantity": "desorption energy of what leaves", "definition": "The energy of the products apart less that of the path's end. It includes the surface's relaxation afterwards, and no barrier to it was searched for.", "eV": {"r²SCAN+rVV10": 0.56, "HSE06-D3(BJ)": 0.43, "rev-vdW-DF2": 0.41, "RPBE": -0.24, "ωB97M-V": 0.56}, "agreement": "The slab's 4 methods with dispersion agree on the sign, and span 0.15 eV, or 27% of r²SCAN+rVV10's value. RPBE, without dispersion, has the opposite sign to r²SCAN+rVV10.", "zero_point_term_to_add_eV": {"r²SCAN+rVV10": -0.07}}, {"quantity": "reaction energy once the surface has settled", "definition": "The same equation's energy, with the surface after in the lowest form that a separate search found for the ligand on that atom. It was relaxed by DFT, at a cutoff of 570 eV throughout, and no path to it was calculated. This record's doubts don't cover that form. r²SCAN+rVV10 chose that product, and in RPBE the path's own is lower.", "eV": {"r²SCAN+rVV10": 0.26, "rev-vdW-DF2": 0.45, "RPBE": 0.78, "HSE06-D3(BJ)": 0.48, "ωB97M-V": 0.26}, "agreement": "The slab's 4 methods with dispersion agree on the sign, and span 0.22 eV, or 85% of r²SCAN+rVV10's value. RPBE, without dispersion, has the same sign as r²SCAN+rVV10."}], "rate_constants": {"about": "log₁₀ of rates in s⁻¹ over one saddle at one site, by harmonic transition-state theory. Each takes its method's energies, and r²SCAN+rVV10's quantum vibrations of the atoms that the zero-point terms cover, with those under 50 cm⁻¹ raised to that. The spread is that of the methods with dispersion. It isn't the whole error, since tunnelling, other paths, anharmonic motion and the other atoms' entropy are left out. None is given where a barrier is too low for the theory, or from a molecule that the method binds by under 3kT. They haven't been checked against measurements, and aren't rates of growth or etching.", "tables": [{"of": "From the gas over the saddle. It's for a free site and an ideal gas at 1 Torr, and holds while adsorbed molecules mostly desorb again. None is given where they would mostly fill the site. The products lie above this saddle, so the whole step can be far slower.", "rates": [{"celsius": 150, "log10_per_second": {"r²SCAN+rVV10": 0.2, "HSE06-D3(BJ)": -2.2, "rev-vdW-DF2": -2.5, "RPBE": -11.3, "ωB97M-V": 0.0}, "spread_in_decades": 2.7}, {"celsius": 250, "log10_per_second": {"r²SCAN+rVV10": 0.2, "HSE06-D3(BJ)": -1.7, "rev-vdW-DF2": -2.0, "RPBE": -9.1, "ωB97M-V": 0.0}, "spread_in_decades": 2.2}, {"celsius": 350, "log10_per_second": {"r²SCAN+rVV10": 0.2, "HSE06-D3(BJ)": -1.4, "rev-vdW-DF2": -1.6, "RPBE": -7.6, "ωB97M-V": 0.1}, "spread_in_decades": 1.8}]}, {"of": "From the path's start over the saddle. The molecule can desorb instead, so this doesn't rank gases by how readily they react. The products lie above this saddle, so the whole step can be far slower.", "rates": [{"celsius": 150, "log10_per_second": {"r²SCAN+rVV10": 2.1, "HSE06-D3(BJ)": 1.1, "rev-vdW-DF2": 1.6, "RPBE": -0.3, "ωB97M-V": 2.4}, "spread_in_decades": 1.3}, {"celsius": 250, "log10_per_second": {"r²SCAN+rVV10": 4.1, "HSE06-D3(BJ)": 3.3, "rev-vdW-DF2": 3.7, "RPBE": 2.2, "ωB97M-V": 4.4}, "spread_in_decades": 1.1}, {"celsius": 350, "log10_per_second": {"r²SCAN+rVV10": 5.6, "HSE06-D3(BJ)": 4.9, "rev-vdW-DF2": 5.2, "RPBE": 3.9, "ωB97M-V": 5.8}, "spread_in_decades": 0.9}]}, {"of": "Backwards from the path's end over the saddle. The molecule can desorb instead, so this doesn't rank gases by how readily they react.", "rates": [{"celsius": 150, "log10_per_second": {"r²SCAN+rVV10": 11.9, "HSE06-D3(BJ)": 11.9, "rev-vdW-DF2": null, "RPBE": null, "ωB97M-V": 11.5}}, {"celsius": 250, "log10_per_second": {"r²SCAN+rVV10": 12.0, "HSE06-D3(BJ)": 12.0, "rev-vdW-DF2": null, "RPBE": null, "ωB97M-V": 11.7}}, {"celsius": 350, "log10_per_second": {"r²SCAN+rVV10": 12.1, "HSE06-D3(BJ)": 12.1, "rev-vdW-DF2": null, "RPBE": null, "ωB97M-V": 11.8}}]}]}, "notes": ["The potential also found a route to the products apart with no saddle, whose top it puts at +0.2 eV, so the gas may be able to leave without crossing this one."], "states": {"about": "All of these are r²SCAN+rVV10's, unless a key names another method. An atom's number is its place in the cell, and a bonded neighbour is any atom within about 1.3 times the sum of the covalent radii, which at a saddle can be a mere contact. Energies count from the surface before the step, with any arriving gas far away. An imaginary wavenumber is from DFT's curvature along a direction that the optimiser's model gave, so its size is a lower limit. Stiff vibrations are the harmonic ones above 1300 cm⁻¹, of the atoms around the reacting bonds alone. Atoms' moments are Hirshfeld's. A slab's gap and edges are those of the whole thin slab at its k-points, surface states and underside included, so they aren't the material's own. Where a molecule has no bound empty level, its LUMO is a state of its box. The dipole is the whole cell's, and is positive where its positive end is on top.", "in_order": [{"state": "the surface before the step", "is": "a minimum", "lengths_Å": {"Cl61–Ni23": 2.3, "Cl61–Ni24": 2.3}, "bonded_neighbours_Å": {"Ni23": "Cl61 2.30, Cl66 2.30, Cl48 2.32, Cl58 2.41, Cl57 2.41", "Ni24": "Cl62 2.30, Cl61 2.30, Cl59 2.32, Cl58 2.41, Cl60 2.42", "Cl61": "Ni23 2.30, Ni24 2.30"}, "bader_charges_e": {"Ni23": 1.11, "Ni24": 1.11, "Cl61": -0.57}, "moments_muB": {"cell": 48.0, "Ni23": 1.62}, "gap_eV": {"r²SCAN+rVV10": 1.77, "HSE06-D3(BJ)": 3.66}, "band_edges_from_the_vacuum_eV": {"r²SCAN+rVV10": {"highest_filled": -6.74, "lowest_empty": -4.97}, "HSE06-D3(BJ)": {"highest_filled": -7.54, "lowest_empty": -3.88}}, "dipole_e_Å": 0.0}, {"state": "the arriving gas", "is": "a molecule of C₂HO₂F₃", "lengths_Å": {"H73–O74": 0.97}, "stiff_vibrations_per_cm": [1405, 1850, 3724], "bonded_neighbours_Å": {"H73": "O74 0.97", "O74": "H73 0.97, C75 1.34", "O80": "C75 1.19"}, "bader_charges_e": {"H73": 0.61, "O74": -1.14, "O80": -1.18}, "homo_lumo_gap_eV": {"r²SCAN+rVV10": 5.75, "HSE06-D3(BJ)": 7.22}}, {"state": "the path's start", "is": "a minimum", "energy_eV": -0.98, "lengths_Å": {"O80–Ni23": 2.05, "H73–Cl61": 2.01, "H73–O74": 1.0, "Cl61–Ni23": 2.4, "Cl61–Ni24": 2.34}, "stiff_vibrations_per_cm": [1476, 1751, 3106], "bonded_neighbours_Å": {"Ni23": "O80 2.05, Cl66 2.34, Cl61 2.40, Cl48 2.41, Cl57 2.42, Cl58 2.43", "Ni24": "Cl62 2.29, Cl59 2.31, Cl61 2.34, Cl58 2.39, Cl60 2.40", "Cl61": "Ni24 2.34, Ni23 2.40", "H73": "O74 1.00", "O74": "H73 1.00, C75 1.30", "O80": "C75 1.22, Ni23 2.05"}, "bader_charges_e": {"Ni23": 1.17, "Ni24": 1.11, "Cl61": -0.6, "H73": 0.63, "O74": -1.18, "O80": -1.21, "sum over the atoms from the gas": 0.01}, "moments_muB": {"cell": 48.0, "Ni23": 1.61}, "gap_eV": {"r²SCAN+rVV10": 1.68, "HSE06-D3(BJ)": 3.55}, "dipole_e_Å": 0.09}, {"state": "the saddle", "is": "a saddle", "energy_eV": 0.02, "lengths_Å": {"O80–Ni23": 2.01, "H73–Cl61": 1.32, "H73–O74": 1.82, "Cl61–Ni23": 2.57, "Cl61–Ni24": 2.71}, "angles_deg": {"Cl61–Ni23–O80": 86, "O74–H73–Cl61": 138, "Ni23–Cl61–H73": 91, "Ni24–Cl61–H73": 63}, "imaginary_wavenumber_per_cm": 209, "stiff_vibrations_per_cm": [1436, 1614, 2513], "bonded_neighbours_Å": {"Ni23": "O80 2.01, Cl66 2.33, Cl57 2.40, Cl58 2.41, Cl48 2.43, Cl61 2.57", "Ni24": "O74 2.09, Cl62 2.32, Cl60 2.36, Cl58 2.36, Cl59 2.40", "Cl61": "H73 1.32, Ni23 2.57", "H73": "Cl61 1.32", "O74": "C75 1.27, Ni24 2.09", "O80": "C75 1.25, Ni23 2.01"}, "bader_charges_e": {"Ni23": 1.18, "Ni24": 1.17, "Cl61": -0.33, "H73": 0.39, "O74": -1.23, "O80": -1.21}, "moments_muB": {"cell": 48.0, "Ni23": 1.62}, "gap_eV": {"r²SCAN+rVV10": 1.77, "HSE06-D3(BJ)": 3.66}, "dipole_e_Å": -0.24}, {"state": "the path's end", "is": "a minimum", "energy_eV": -0.04, "lengths_Å": {"O80–Ni23": 2.0, "H73–Cl61": 1.29, "H73–O74": 2.74, "Cl61–Ni23": 2.61, "Cl61–Ni24": 2.61}, "stiff_vibrations_per_cm": [1437, 1633, 2875], "bonded_neighbours_Å": {"Ni23": "O80 2.00, Cl66 2.33, Cl57 2.38, Cl58 2.39, Cl48 2.44, Cl61 2.61", "Ni24": "O74 2.00, Cl62 2.34, Cl60 2.39, Cl58 2.39, Cl59 2.43, Cl61 2.61", "Cl61": "H73 1.29, Ni24 2.61, Ni23 2.61", "H73": "Cl61 1.29", "O74": "C75 1.25, Ni24 2.00", "O80": "C75 1.25, Ni23 2.00"}, "bader_charges_e": {"Ni23": 1.18, "Ni24": 1.18, "Cl61": -0.26, "H73": 0.35, "O74": -1.22, "O80": -1.23}, "moments_muB": {"cell": 48.0, "Ni23": 1.62}, "gap_eV": {"r²SCAN+rVV10": 1.76, "HSE06-D3(BJ)": 3.65}, "dipole_e_Å": -0.26, "other_bonds_since_the_reactants": "Ni24–O74 formed"}, {"state": "the surface after the step", "is": "a minimum", "lengths_Å": {"O80–Ni23": 1.96}, "stiff_vibrations_per_cm": [1455, 1647], "bonded_neighbours_Å": {"Ni23": "O80 1.96, Cl66 2.32, Cl57 2.34, Cl48 2.37, Cl58 2.41", "Ni24": "O74 1.96, Cl62 2.32, Cl60 2.34, Cl59 2.36, Cl58 2.41", "O74": "C75 1.25, Ni24 1.96", "O80": "C75 1.25, Ni23 1.96"}, "bader_charges_e": {"Ni23": 1.18, "Ni24": 1.18, "O74": -1.23, "O80": -1.23}, "moments_muB": {"cell": 48.0, "Ni23": 1.64}, "gap_eV": {"r²SCAN+rVV10": 1.62, "HSE06-D3(BJ)": 3.47}, "band_edges_from_the_vacuum_eV": {"r²SCAN+rVV10": {"highest_filled": -7.16, "lowest_empty": -5.54}, "HSE06-D3(BJ)": {"highest_filled": -8.0, "lowest_empty": -4.53}}, "dipole_e_Å": -0.32, "other_bonds_since_the_reactants": "Ni24–O74 formed"}, {"state": "the leaving gas", "is": "a molecule of HCl", "lengths_Å": {"H73–Cl61": 1.28}, "stiff_vibrations_per_cm": [2970], "bonded_neighbours_Å": {"Cl61": "H73 1.28", "H73": "Cl61 1.28"}, "bader_charges_e": {"Cl61": -0.29, "H73": 0.29}, "homo_lumo_gap_eV": {"r²SCAN+rVV10": 7.77, "HSE06-D3(BJ)": 8.29}}]}, "structures": {"about": "Positions in Å of the reacting groups and the atoms that hold them, with the vacuum along +z. The minima and saddles are r²SCAN+rVV10's. The slab is periodic in its plane, so two bonded atoms may be printed a cell apart.", "the path's start": "Ni23 9.68 2.05 13.66; Ni24 12.56 0.05 13.46; Cl48 9.74 2.11 11.25; Cl57 9.14 4.41 13.55; Cl58 12.09 2.39 13.57; Cl59 12.61 0.16 11.15; Cl60 14.92 0.49 13.55; Cl61 10.26 -0.28 13.72; Cl62 13.15 -2.12 13.88; Cl66 7.36 1.73 13.80; H73 9.68 -0.10 15.63; O74 9.48 0.21 16.56; C75 9.55 1.51 16.61; C76 9.38 2.04 18.05; F77 10.48 1.76 18.75; F78 8.34 1.47 18.64; F79 9.20 3.36 18.04; O80 9.75 2.29 15.69", "the saddle": "Ni23 9.74 2.10 13.70; Ni24 12.64 0.20 13.64; Cl48 9.73 2.12 11.27; Cl57 9.20 4.43 13.60; Cl58 12.11 2.50 13.47; Cl59 12.64 0.18 11.25; Cl60 14.97 0.55 13.62; Cl61 10.01 -0.45 13.52; Cl62 13.14 -2.05 13.90; Cl66 7.44 1.79 13.94; H73 10.59 -0.50 14.71; O74 11.91 0.38 15.59; C75 11.16 1.25 16.13; C76 11.43 1.56 17.62; F77 12.35 0.76 18.14; F78 10.30 1.43 18.34; F79 11.85 2.83 17.73; O80 10.21 1.89 15.63", "the path's end": "Ni23 9.78 2.14 13.71; Ni24 12.62 0.22 13.70; Cl48 9.74 2.14 11.27; Cl57 9.21 4.45 13.62; Cl58 12.12 2.54 13.46; Cl59 12.63 0.18 11.27; Cl60 14.98 0.56 13.62; Cl61 10.11 -0.43 13.43; Cl62 13.16 -2.04 13.94; Cl66 7.48 1.79 13.95; H73 9.89 -0.75 14.66; O74 12.13 0.50 15.61; C75 11.22 1.20 16.13; C76 11.32 1.38 17.67; F77 12.20 0.55 18.22; F78 10.13 1.17 18.25; F79 11.70 2.64 17.94; O80 10.23 1.77 15.62"}, "notes_on_the_results": {"doubts": ["This path leaves the surface 0.26 eV above its lowest form, so its reaction energy, and any rise to its products, overstate what the exchange has to cost."]}, "run_times": ["search for a molecule's low forms with the learned potential OrbMol-v2, 2 runs (2 to 8 atoms): 9 to 22 s each on 8 vCPUs (AMD EPYC).", "search for the step's paths with the learned potential PET-MAD and D3(BJ) (80 atoms): 1,504 s on 16 vCPUs (AMD EPYC).", "r²SCAN+rVV10 relaxation, with the learned potential PET-MAD choosing the steps, 12 runs (72 to 80 atoms): 152 to 1,443 s each on 16 vCPUs (AMD EPYC, Intel Xeon).", "r²SCAN+rVV10 single point, with a search for lower electronic states, 15 runs (72 to 80 atoms): 85 to 425 s each on 16 vCPUs (AMD EPYC, Intel Xeon, Intel Xeon Platinum 8259CL).", "r²SCAN+rVV10 relaxation of a molecule in the DFT code, with the learned potential PET-MAD choosing the steps, 3 runs (2 to 8 atoms): 12 to 25 s each on 8 vCPUs (AMD EPYC).", "r²SCAN+rVV10 single point of a molecule in the DFT code, with a search for lower electronic states, 5 runs (2 to 8 atoms): 19 to 83 s each on 8 vCPUs (AMD EPYC, Intel Xeon).", "r²SCAN+rVV10 search for saddles and their ends in the DFT code, with the learned potential PET-MAD choosing the steps (80 atoms): 1,599 s on 16 vCPUs (AMD EPYC).", "rev-vdW-DF2 single point of a molecule in the DFT code, with a search for lower electronic states, 4 runs (2 to 8 atoms): 13 to 27 s each on 8 vCPUs (AMD EPYC, Intel Xeon).", "RPBE single point of a molecule in the DFT code, with a search for lower electronic states, 4 runs (2 to 8 atoms): 6 to 14 s each on 8 vCPUs (AMD EPYC).", "HSE06-D3(BJ) single point of a molecule in the DFT code, with a search for lower electronic states, 3 runs (2 to 8 atoms): 16 to 32 s each on 8 vCPUs (AMD EPYC, Intel Xeon).", "ωB97M-V single point of a molecule in the DFT code, with a search for lower electronic states, 3 runs (2 to 8 atoms): 59 to 66 s each on 8 vCPUs (AMD EPYC, Intel Xeon).", "rev-vdW-DF2 single point, with a search for lower electronic states, 2 runs (72 to 78 atoms): 80 to 146 s each on 16 vCPUs (AMD EPYC, Intel Xeon).", "RPBE single point, with a search for lower electronic states, 2 runs (72 to 78 atoms): 45 to 64 s each on 16 vCPUs (AMD EPYC).", "HSE06-D3(BJ) single point, with a search for lower electronic states (72 atoms): 25 s on one H200.", "ωB97M-V single point, with a search for lower electronic states (72 atoms): 49 s on one H200.", "rev-vdW-DF2 single points on 4 structures in the DFT code, with a search for lower electronic states (80 atoms): 625 s on 16 vCPUs (Intel Xeon).", "RPBE single points on 4 structures in the DFT code, with a search for lower electronic states (80 atoms): 334 s on 16 vCPUs (Intel Xeon).", "HSE06-D3(BJ) single points on 4 structures in the DFT code, with a search for lower electronic states (80 atoms): 138 s on one H100.", "ωB97M-V single points on 4 structures in the DFT code, with a search for lower electronic states (80 atoms): 239 s on one H100.", "r²SCAN+rVV10 force constants by finite differences in the DFT code, 5 runs (72 to 80 atoms): 1,908 to 4,776 s each on 16 vCPUs (Intel Xeon).", "r²SCAN+rVV10 force constants by finite differences in the DFT code, 2 runs (2 to 8 atoms): 21 to 210 s each on 8 vCPUs (AMD EPYC).", "search for bound states with the learned potential PET-MAD and D3(BJ) (80 atoms): 199 s on 16 vCPUs (Intel Xeon).", "search for low forms with the learned potential PET-MAD and D3(BJ) (78 atoms): 521 s on 16 vCPUs (AMD EPYC).", "anneals by molecular dynamics, and relaxations with a learned potential, and not DFT (78 atoms): 30 s on one shared H100.", "HSE06-D3(BJ) single point, with a search for lower electronic states (78 atoms): 480 s on 16 vCPUs (AMD EPYC).", "ωB97M-V single point, with a search for lower electronic states (78 atoms): 2,115 s on 16 vCPUs (Intel Xeon).", "r²SCAN+rVV10 relaxation of a molecule in the DFT code, with the learned potential OrbMol-v2 choosing the steps, 2 runs (2 to 8 atoms): 13 to 20 s each on 16 vCPUs (AMD EPYC).", "HSE06-D3(BJ) single point of a molecule in the DFT code, with a search for lower electronic states (8 atoms): 15 s on one H200.", "ωB97M-V single point of a molecule in the DFT code, with a search for lower electronic states (8 atoms): 19 s on one H200."]}